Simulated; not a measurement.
{"formula": "Na2SrInF8", "space_group": "Pmmm", "property": "band gap", "method": {"name": "HSE06, without phonons or spin–orbit coupling", "program": "dft", "known_error": "In our tests HSE06 and r²SCAN disagreed on which magnets are half-metals, as on Co₂MnSi and Co₂FeSi, and we have no test of one spin's gap against measurement."}, "notes": ["HSE06 exaggerates a metal's splitting of the spins, and can make a half-metal of one that really has no such gap, or no moments.", "The calculation keeps the crystal's symmetry, so it could miss a gap that needs orbitals or charges to order, or atoms to pair.", "The remaining notes are on the crystal's structure and ground state.", "r²SCAN can give a metal moments that are too large, or that the real one lacks, and can choose the wrong order."], "caution": "The crystal's structure or ground state is in some doubt; see the notes after the results.", "values": {"band_gap_eV": 0.0, "gap_of_one_spin_eV": 6.8, "sizes_of_the_largest_moments_within_atomic_spheres_μB": {"F": 0.26}}, "structure": {"cell": {"a": 4.017, "b": 5.24, "c": 7.695}, "sites": [["Na", "2q", 0, 0, 0.2615], ["Sr", "1f", 0.5, 0.5, 0], ["In", "1h", 0.5, 0.5, 0.5], ["F", "2m", 0, 0.237, 0], ["F", "2n", 0, 0.2798, 0.5], ["F", "4v", 0.5, 0.2568, 0.2812]], "relaxed_in": "r²SCAN", "starting_structure": "a calculated one from the Alexandria database"}, "ground_state": {"method": "r²SCAN", "program": "dft", "energy_above_hull_meV_per_atom": 82, "band_gap_eV": 0.0, "magnetic_order": "ferromagnetic", "kind_of_order_is_decided_in_this_method": false}, "notes_on_the_results": {"notes": ["It is a half-metal in HSE06: the majority spin has a gap of 6.80 eV, with the Fermi level about 0.4 eV above the gap's lower edge.", "In r²SCAN it is a half-metal too.", "The remaining notes are on the crystal's structure and ground state.", "The magnetic order is undecided, since the lowest states are too close to rank with confidence.", "The ground state's Fermi level lies about 0.3 eV below a gap of about 5.3 eV, with 1 hole between them for every 12 atoms. The crystal's carriers and moments are those of holes in its anions' p bands. A functional without exact exchange spreads such holes too far, and so can a hybrid on the same symmetric structure. A real crystal would probably trap them, on single anions or in bonds between two, and not be a magnetic metal."]}, "run_times": {"this_property": ["HSE06 single point with band energies (12 atoms, 108 k-points, bands at 11 k-points, spin-polarised): 69 s on 16 vCPUs (Intel Xeon)."]}}